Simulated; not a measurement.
{"formula": "KPbScBr6", "space_group": "P-31c", "property": "band gap", "method": {"name": "HSE06, without phonons or spin–orbit coupling, but for the values that name the coupling", "program": "dft", "known_error": "In our tests on ten halides of Tl or Pb, HSE06 without spin–orbit coupling missed the measured gap by 0.3 eV on average, either way."}, "notes": ["HSE06's band edges were sought on its k-mesh, at points where the ground state's bands lie at or near their edges, and where its own levels pointed to a narrower gap. So a place that symmetry doesn't fix is usually taken from those bands, and is only rough.", "The change that spin–orbit coupling makes to the gap is from HSE06 made self-consistent with it.", "In our tests on five halides of Tl or Pb, HSE06's gap with the coupling was 0.4 to 1.0 eV narrower than the measured one.", "Coordinates of k are in the reciprocal axes of the conventional cell."], "values": {"band_gap_eV": 4.3, "gap_type": "direct", "valence_top_at": "near k = (0.35, −0.18, 0.05)", "conduction_bottom_at": "near k = (0.35, −0.18, 0.05)", "least_direct_gap_eV": 4.3, "band_gap_with_spin_orbit_eV": 3.94, "least_direct_gap_with_spin_orbit_eV": 3.94}, "structure": {"cell": {"a": 7.404, "c": 13.211}, "sites": [["K", "2b", 0, 0, 0], ["Pb", "2c", "1/3", "2/3", 0.25], ["Sc", "2d", "2/3", "1/3", 0.25], ["Br", "12i", 0.0366, 0.3835, 0.6317]], "relaxed_in": "r²SCAN+rVV10", "starting_structure": "a calculated one from the Alexandria database"}, "ground_state": {"method": "r²SCAN+rVV10", "program": "dft", "energy_above_hull_meV_per_atom": 29, "band_gap_eV": 3.42, "band_gap_with_spin_orbit_eV": 3.24, "magnetic_order": "none"}, "run_times": {"this_property": ["HSE06 single point with band energies, 2 runs (18 atoms, 12 k-points): 22 s (bands at 3 k-points) and 56 s (bands at 1 k-point) on 16 vCPUs (Intel Xeon).", "HSE06+SOC single point with band energies (18 atoms, 12 k-points, bands at 1 k-point): 2.1 min on 32 vCPUs (Intel Xeon).", "Together these used 88 vCPU-minutes."]}}